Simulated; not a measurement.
{"formula": "CaIr6Si4", "space_group": "P-6m2", "property": "optical response and colour of a metal", "method": {"name": "r²SCAN", "program": "dft", "known_error": "In our tests on 21 metals, its reflectance near 633 nm missed the measured one by 4 percentage points in the median, but by 19 to 28 in copper, TiN and AuAl₂, and in an earlier test by 38 in VN."}, "notes": ["The spectrum is that of independent particles, without local fields or spin–orbit coupling. The free electrons' damping isn't calculated, but taken as 0.1 eV. The transitions between bands are smeared by 0.1 eV, and their lifetimes, which would smooth peaks and dips, are left out.", "A reflectance is a flat surface's at normal incidence, and the colour is that of its mirror reflection in daylight. They and ε are means over polarisations. The film is free-standing and has that mean ε, and the sunlight is AM1.5G. The sphere is far smaller than the wavelength, and a value for a range is a mean over photon energy. The dip is the lowest clear local minimum from 390 to 750 nm, and its place is only rough.", "The lowest plasmon is taken as the first energy at which ε₁ rises through zero with an ε₂ under 2, or under 5 if that zero is sharp. The strongest peak of energy loss can lie far higher. Over 8 eV ε₁ often grazes zero, so the plasmon can be many eV wide, and another zero could have counted. Its energy hasn't been tested against measurement."], "values": {"unscreened_plasma_energy_of_free_electrons_eV": 3.43, "least_unscreened_plasma_energy_over_polarisations_eV": 3.36, "polarisation_of_plasmon_and_onset": "none, as they are those of the mean ε", "lowest_plasmon_eV": 22.0, "interband_onset_eV": null, "reflectance_percent": {"450 nm": 46, "550 nm": 48, "633 nm": 54, "650 nm": 52}, "permittivity_at_633_nm": {"ε1": 6.3, "ε2": 24}, "dip_in_reflectance": {"wavelength_nm": 700, "reflectance_percent": 48}, "interband_ε2": {"0.5 eV": 37, "0.75 eV": 30, "1 eV": 21, "1.25 eV": 24, "1.5 eV": 26, "2 eV": 23, "3 eV": 14, "5 eV": 8.8}, "colour_CIELAB": {"L*": 76, "a*": 1, "b*": 4, "C*": 4}, "sunlight_absorbed_by_an_opaque_piece_percent": 48, "daylight_through_a_10_nm_film_percent": 24, "width_of_hyperbolic_range_eV": 0.0, "absorption_of_a_small_sphere_in_water_um2_per_um3": {"400 to 700 nm": 13, "700 to 1350 nm": 4.7}, "mean_interband_ε2_from_800_to_2500_nm": 27}, "structure": {"cell": {"a": 7.002, "c": 3.798}, "sites": [["Ca", "1a", 0, 0, 0], ["Ir", "3j", 0.5332, 0.4668, 0], ["Ir", "3k", 0.1989, 0.8011, 0.5], ["Si", "1c", "1/3", "2/3", 0], ["Si", "3k", 0.8038, 0.1962, 0.5]], "relaxed_in": "r²SCAN", "starting_structure": "a calculated one from the Alexandria database"}, "ground_state": {"method": "r²SCAN", "program": "dft", "energy_above_hull_meV_per_atom": 6, "magnetic_order": "none"}, "notes_on_the_results": {"notes": ["The free electrons' plasma energy is 3.43 eV (3.4 across c and 3.6 along c). The mean ε₁ first rises through zero at 0.81 eV, but with an ε₂ of 28 that is too damped to count as a plasmon. The lowest zero that is sharp, or has little loss, is the plasmon at 22.00 eV.", "Up to 8 eV, the mean ε₂ of the transitions between bands has local peaks of 37 at 0.6 eV and 26 at 1.4 eV. It is already over 1 at 0.3 eV, the lowest energy that is looked at, so no onset is given. A clear window, in which it stays under 1 just above the plasmon, is looked for only where the plasmon lies under 5 eV.", "At 633 nm, depending on the polarisation, it reflects 56% across c and 49% along c, a contrast of 8 points by the unrounded values.", "The absorption of a small sphere of it in water has no strong, clear peak between 0.5 and 5 eV, but rises to 39 μm² per μm³ by 5 eV. The sphere's plasmon needs ε₁ near −3.5 and a small ε₂.", "From 7.32 eV to 8 eV, the highest that is looked at, ε₁ is negative for one polarisation and positive for another, and that is the widest of several such stretches. But to count as hyperbolic it has to be larger in size than ε₂ in both, and no such range is 0.05 eV wide. Within that stretch it comes nearest at 7.47 eV, where ε is 0.63 + 8.0i across c and −0.65 + 8.1i along c."]}, "run_times": {"this_property": ["r²SCAN single point with independent-particle optics (11 atoms, 432 k-points, 150 bands, k·p interpolation between the k-points): 1.7 min on 4 vCPUs (AMD EPYC)."]}}